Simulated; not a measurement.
{"formula": "Al3BN4", "space_group": "Cm", "property": "spontaneous polarisation and its reversal", "method": {"name": "r²SCAN, by the Berry phase along a path from a relaxed non-polar structure, at 0 K", "program": "The DFT code, with our own scripts for that structure, the path, the branch and the barrier", "known_error": "No measurement tests this route's polarisation, but those of 22 ferroelectric phases were typically 28% from the measured ones in our tests."}, "notes": ["The polarisation by this route is the change from the reference, a non-polar structure halfway to the reversed crystal, on the one branch that the Berry phase follows over 7 points of a path from there to the crystal, which are interpolated and not relaxed. It is the charge that this route carries, and one that moves other atoms, or turns whole molecules, can give another size or the opposite sign.", "A reference has to be non-polar with this model's order of the atoms, which can rule out the usual route, so the disordered alloy's barrier may be far lower. Two orders of one nitride alloy gave us 169 and 404 meV per atom.", "The components add as vectors along the cell's oblique axes, and so aren't projections.", "The reference was relaxed with its symmetry held, and is given with its own axes, origin and order of sites.", "The ideal field comes from the path's steepest slope of the energy against the polarisation, with the whole crystal turning over at once. Real crystals switch at far lower fields, by moving the walls between domains, if they don't break down first.", "Of three far references that were found, DFT was given only the one that a learned potential, PET-OMat, chose after relaxing each itself. No value here is the potential's.", "The remaining notes are on the crystal's structure and ground state.", "The gap in r²SCAN is typically 20 to 30% too narrow, by our tests."], "caution": "Some of these results are doubtful; see the notes after them.", "values": {"spontaneous_polarisation_μC_per_cm2": null, "switching_barrier_upper_bound_meV_per_atom": 389, "polar_well_depth_upper_bound_meV_per_atom": null, "ideal_switching_field_upper_bound_MV_per_cm": 127, "polarisation_by_this_route_μC_per_cm2": 152, "its_components_along_the_axes_μC_per_cm2": {"a": -172, "c": -87.0}, "quanta_between_branches_μC_per_cm2": {"a": 234, "c": 112}, "shifts_along_the_polarisation_Å": {"Al1": 0.5, "Al2": 0.58, "Al3": 0.65, "B": 0.64, "N1": 0.38, "N2": 0.14, "N3": -0.54, "N4": 0.02}, "reference_band_gap_eV": 3.98, "reference_energy_above_the_crystal_meV_per_atom": 338, "reference_structure": {"space_group": "C2/m", "cell": {"a": 5.562, "b": 9.109, "c": 2.894, "beta": 103.39}, "sites": [["Al", "2a", 0, 0, 0], ["Al", "4f", 0.25, 0.25, 0.5], ["B", "2b", 0, 0.5, 0], ["N", "4g", 0, 0.2107, 0], ["N", "4i", 0.2793, 0, 0.6717]]}}, "structure": {"cell": {"a": 10.835, "b": 2.993, "c": 5.17, "beta": 117.64}, "sites": [["Al", "2a", 0, 0, 0], ["Al", "2a", 0.2391, 0, 0.5791], ["Al", "2a", 0.4838, 0, 0.4781], ["B", "2a", 0.7332, 0, 0.0493], ["N", "2a", 0.0495, 0, 0.3857], ["N", "2a", 0.2869, 0, 0.2625], ["N", "2a", 0.5668, 0, 0.8904], ["N", "2a", 0.7998, 0, 0.8281]], "relaxed_in": "r²SCAN", "starting_structure": "an ordered model of a disordered alloy, made by putting other elements into a structure from the Materials Project or the Crystallography Open Database and relaxing it with the learned potential PET-OMat"}, "ground_state": {"method": "r²SCAN", "program": "dft", "energy_above_hull_meV_per_atom": 259, "magnetic_order": "none"}, "notes_on_the_results": {"notes": ["The polarisation is given as this route's and not as the crystal's, since a path with a barrier of over 300 meV per atom doesn't show that a field could reverse the crystal.", "The shifts of the crystal's sites run from the reference to the crystal, and are measured from the mean of the N atoms. The largest shift in any direction is 0.83 Å, of N.", "The path has a hump, 58% of the way from the crystal to the reference. It may be far smaller or absent on a better path, and another route could be easier. Without the hump, the barrier would be the reference's own height.", "The path has a gap at every point that was calculated.", "Another reference, in space group I4/mmm, lies 482 meV per atom above the crystal. Its unrelaxed path's barrier is 555 meV per atom. It gives the same polarisation.", "The reference lies so high that it says little of how firmly the crystal is polar, and no depth is given for the polar well.", "The search went on to far references, which take a large shear, or a shift of over 1.2 Å for some atom or 0.56 Å as a root mean square. Their paths' values are printed only for comparison, since a real crystal may well not switch by so long a route.", "A far one, in space group P-1, lies 222 meV per atom above the crystal. Its unrelaxed path's barrier is 309 meV per atom, and it carries 88.8 μC/cm²."]}, "run_times": {"this_property": ["r²SCAN relaxation, 6 runs (8 atoms): from 5 s (128 k-points, 2 steps) to 20 s (128 k-points, 25 steps) on 4 vCPUs (AMD EPYC), summing to 59 s.", "r²SCAN relaxation, 3 runs (8 atoms): from 5 s (96 k-points, 3 steps) to 7 s (320 k-points, 2 steps) on 16 vCPUs (AMD EPYC), summing to 17 s.", "r²SCAN single point, 3 runs (8 atoms): from 5 s (528 k-points) to 8 s (504 k-points) on 4 vCPUs (AMD EPYC), summing to 18 s.", "r²SCAN single point with band energies, 7 runs (8 atoms, 128 k-points): from 3 s (bands at 90 k-points) to 7 s (bands at 262 k-points) on 4 vCPUs (AMD EPYC), summing to 32 s.", "r²SCAN single point with band energies (8 atoms, 128 k-points, bands at 401 k-points): 6 s on 16 vCPUs (AMD EPYC).", "r²SCAN single point with Berry-phase polarisation, 18 runs (8 atoms): from 10 s (11×11×11 k-mesh) to 24 s (500 k-points) on 4 vCPUs (AMD EPYC), summing to 5.5 min.", "r²SCAN single point with Berry-phase polarisation, 6 runs (8 atoms, 11×11×11 k-mesh): 8 to 14 s each on 16 vCPUs (AMD EPYC), summing to 75 s.", "The learned potential PET-OMat, screening of polarisation-switching paths (8 atoms, 3 paths): 18 s on 4 vCPUs (AMD EPYC).", "Together these used 57 vCPU-minutes."]}}